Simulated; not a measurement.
{"property": "capture of carriers at a defect's level", "host": "4H-SiC", "formula": "SiC", "space_group": "P6_3mc", "defect": "an interstitial B", "symbol": "B_i", "level": "(+3/+2)", "method": "Every value is calculated by DFT, and not measured, in our plane-wave PAW DFT code. Each is under its method's name: the screened hybrid HSE06; DD-r²SCAN, which is r²SCAN with a share of 1/ε∞ = 0.151 of unscreened exact exchange; the middle-range hybrid HISS; or plain r²SCAN, whose gap is too narrow. The cell has 160 sites, on r²SCAN's lattice, with a shifted 2×2×2 k-mesh and smooth cutoffs centred on 390 eV (HSE06, DD-r²SCAN, HISS and r²SCAN). Each charge's start came from a search of many sites, shapes and spins in r²SCAN and HSE06. HSE06 relaxed those starts. To find two states that a downhill path joins, one charge's structure is then given the other charge and relaxed. Each method relaxed both states at those spins, and followed each along the line through the minima, with closed shells kept unpolarised. Lower electronic states were searched for at both minima's structures, and not at the other points. The points take a looser SCF tolerance than the default, which moved a test's energy by under 0.2 meV. Where the carrier leaves its orbital on the defect, the difference of the two curves is extended as a straight line. Levels have Kumagai and Oba's correction (Phys. Rev. B 89, 195205), and count from that method's own band edges. The ions beyond the cell are added, as a second vibration that a point charge displaces, to the relaxation energies, Huang–Rhys factors, light, barriers and cross-sections. Cross-sections follow Alkauskas, Yan and Van de Walle (Phys. Rev. B 90, 075202), on each method's anharmonic curves. All take HSE06's electron–phonon coupling with the bands within 26 meV of the edge, uncorrected for the cell's charge, and a point charge's Sommerfeld factor at HSE06's harmonic mean mass. That analysis is by our own code. There is no spin–orbit coupling, dispersion term, vibrational entropy or narrowing of the gap by vibrations.", "lab_check": {"result": "This kind missed most of the marks that were set before it was compared with measurements. Only its levels passed. The figures are HSE06's, mostly for Si, Ge and GaN, and no gate oxide or silicon nitride was checked.", "levels": "Passed in HSE06 and DD-r²SCAN, and missed in the other two. 55 of 57 were found, and missed by 0.13 eV on average (10% of the gap), and by up to 0.67. DD-r²SCAN's missed by 0.13, HISS's by 0.18 and r²SCAN's by 0.28. Differences within a host missed by 0.14 eV, which is 90% of their mean size, though those over 0.2 eV had the right sign in 93% of pairs. The only three in oxides (Ga₂O₃ and ZnO) were all about 0.4 eV too shallow (34 to 71% of their depth). HSE06's gaps of GaN and AlN are 8% too narrow, and the other hybrids' 5 to 16% too wide. Oxides' gaps may be further off.", "relaxation_energies": "Missed. 20 were too large by 0.17 eV on average (53% of the measured mean), as an offset and not a factor, and the other hybrids' were larger still. In GaN about 0.07 eV of that comes from how the measured ones are defined. Changes within a host were good to 28%, and those over 0.1 eV had the right sign in 96% of pairs. Ten phonon energies were 37% too low, largely as they leave out the ions beyond the cell.", "light": "Missed. All 16 energies were too low, by 0.45 eV on average (17%; DD-r²SCAN's missed by 12% and HISS's by 11%) and by up to 1.3 in ZnO, though changes over 0.2 eV within a host all had the right sign. Ten widths in GaN were within 11% on average, but their order was unreliable.", "cross_sections": "Missed badly. 30 of 44 got a value. The 16 that release under three times their relaxation energy were off by a median factor of 10, and by up to 10⁵. The other 14 were off by a median factor of about 6,000, and by up to 10¹⁰ or more, nearly all too low, as were all 7 at attractive centres.", "barriers": "Missed. The cross-sections' own had a value for only 11, which missed by 0.02 eV on average, or as much as their size. Of the 16 classical barriers on the curves, 8 were under 0.1 eV, and the rest were 0.12 to 2.3 eV. So a high barrier or a small cross-section here doesn't show that the real capture is slow."}, "known_error": "A random sample, of 69 levels of 25 defects, was repeated in HSE06 in a cell about twice as large, at one k-point. In gaps over 2 eV the levels moved by 0.3% of the gap on average, the relaxation energies by 1.5% of their mean and the barriers by 5% of theirs. In narrower gaps those were 1.3%, 7% and 27%, the last mostly in a few cases. Cross-sections typically moved under twofold, but at worst by over 10⁵ (in Ge). By the later, fuller set of those repeats, about one in nine distances between the minima, and one in seven Huang–Rhys factors, moved by 10% or more. Searching 26 crossings in all coordinates changed their barriers by about 20% of their mean, and lowered 5 by over 0.1 eV. In a small cell, VASP's HSE06 repeated 172 sums of the two relaxation energies to 0.3% of their mean in the wider gaps, and to 0.5% in the narrower. In one more it ended in another electronic state, and was 55% higher. A barrier that rests on an extended curve is rough. Searching 47 defects again, with three times the random moves, found a state that was over 0.1 eV lower at 5 of their 154 stable charges (3%), all in oxides.", "definitions": "Q is the mass-weighted distance along the straight line from the higher charge's minimum (x = 0) to the lower's (x = 1). A charge's relaxation energy is its energy at the other's structure above its own minimum. Its phonon energy is from the cell's curvature along Q about that minimum, and its Huang–Rhys factor counts the phonons in its relaxation. A barrier on the curves is the least classical energy at which the two states meet, with the carrier at its band's edge. Tunnelling or a crossing off the line can make a real activation energy far lower, and a repulsive centre's field adds to it. Marcus's is (released − λ)²/4λ, for the mean relaxation energy λ, where the two are within twofold. A capture is inverted if it releases more than the final charge's relaxation energy. Light's energies are vertical ones, between the level and that band's edge. They're given where they lie in the gap and both charges keep the carrier on the defect, and don't show that it glows. A width is at half height, for a Gaussian. It takes one vibration along the line for all those in the cell, and so is narrower than they would give wherever soft and stiff ones both take part. A cross-section is for direct capture by many phonons alone, into one final structure, and is the coefficient over √(3kT/m), with the density-of-states mass. It leaves out capture through excited or hydrogen-like states, other vibrations, Auger capture and light, so a real one can be far larger. The carrier is taken to be in its band, though many oxides trap holes by themselves. A host's atom between the sites, with an empty site beside it, has sometimes just swung aside by about 1 Å, with its bonds whole. A small v is a vacancy.", "notes_with_values_in_HSE06_unless_they_name_another_method": ["Some of these results are doubtful; see the notes after them."], "band_gap_eV": {"HSE06": 3.14, "DD-r²SCAN": 3.5, "HISS": 3.68, "r²SCAN": 2.61}, "level_above_valence_band_eV": {"HSE06": 1.44, "DD-r²SCAN": 1.49, "HISS": 1.72, "r²SCAN": 0.96}, "distance_between_the_minima_u½Å": {"HSE06": 2.65, "DD-r²SCAN": 2.67, "HISS": 2.67, "r²SCAN": 2.67}, "longest_move_of_an_atom_Å": {"HSE06": 0.67, "DD-r²SCAN": 0.68, "HISS": 0.68, "r²SCAN": 0.68}, "part_of_each_relaxation_energy_from_ions_beyond_the_cell_eV": 0.09, "states": [{"charge": 3, "net_spin_μB": 0, "structure_in_HSE06": "One B lies between the sites, with 4 C at 1.74 Å and 6 Si at 2.31 Å.", "relaxation_energy_eV": {"HSE06": 0.92, "DD-r²SCAN": 0.96, "HISS": 1.01, "r²SCAN": 0.89}, "phonon_energy_meV": {"HSE06": 58, "DD-r²SCAN": 58, "HISS": 60, "r²SCAN": 56}, "Huang_Rhys_factor": {"HSE06": 15.0, "DD-r²SCAN": 16.0, "HISS": 16.0, "r²SCAN": 15.0}}, {"charge": 2, "net_spin_μB": 1, "structure_in_HSE06": "One B lies between the sites, with 3 C at 1.65 to 1.66 Å and 3 Si at 2.04 to 2.05 Å.", "relaxation_is_a_rough_one_from_an_extended_curve_in": "HSE06, DD-r²SCAN, HISS and r²SCAN", "relaxation_energy_eV": {"HSE06": 1.37, "DD-r²SCAN": 1.56, "HISS": 1.65, "r²SCAN": 1.38}, "phonon_energy_meV": {"HSE06": 52, "DD-r²SCAN": 53, "HISS": 55, "r²SCAN": 52}, "Huang_Rhys_factor": {"HSE06": 25.0, "DD-r²SCAN": 28.0, "HISS": 29.0, "r²SCAN": 26.0}}], "electron_capture": {"reaction": "B_i(+3) + e⁻ → B_i(+2)", "centre": "attractive", "energy_released_eV": {"HSE06": 1.7, "DD-r²SCAN": 2.01, "HISS": 1.96, "r²SCAN": 1.65}, "barrier_rests_on_an_extended_curve_in": "HSE06, DD-r²SCAN, HISS and r²SCAN", "barrier_on_the_curves_eV": {"HSE06": 0.06, "DD-r²SCAN": "0.1 to 0.5, by where the extension begins", "HISS": 0.04, "r²SCAN": 0.03}, "Marcus's_barrier_eV": {"HSE06": 0.07, "DD-r²SCAN": 0.11, "HISS": 0.07, "r²SCAN": 0.06}, "absorbed_light_that_frees_the_carrier_eV": {"HSE06": 2.62, "DD-r²SCAN": 2.97, "HISS": 2.97, "r²SCAN": 2.53}, "doubts_on_the_cross_section": "A value over 1.2e-13 cm² passes what s-wave scattering allows at 300 K, so it only shows that the capture is very fast.", "direct_multiphonon_cross_section_at_300_K_cm²": {"HSE06": 3.2e-13, "HISS": 4.2e-13, "r²SCAN": 4.9e-13}, "its_range_among_the_hybrids_in_decades": 0.1, "in_HSE06": {"coupling_eV_per_u½Å": 0.063, "coupling_taken_at": "B_i(+2)", "Sommerfeld_factor_at_300_K": 28.0, "coefficient_at_300_K_cm³_per_s": 6.3e-06, "cross_section_cm²": {"150 K": 5.8e-13, "450 K": 2.4e-13}, "its_activation_energy_near_300_K_eV": -0.02}}, "hole_capture": {"reaction": "B_i(+2) + h⁺ → B_i(+3)", "centre": "repulsive", "energy_released_eV": {"HSE06": 1.44, "DD-r²SCAN": 1.49, "HISS": 1.72, "r²SCAN": 0.96}, "barrier_on_the_curves_eV": {"r²SCAN": 0.0}, "Marcus's_barrier_eV": {"HSE06": 0.02, "DD-r²SCAN": 0.01, "HISS": 0.03, "r²SCAN": 0.01}, "emitted_light_eV": {"HSE06": 0.52, "DD-r²SCAN": 0.53, "HISS": 0.71, "r²SCAN": 0.07}, "its_width_at_0_K_eV": {"HSE06": 0.4, "DD-r²SCAN": 0.4, "HISS": 0.42}, "doubts_on_the_cross_section": "A point charge overstates the repulsion of so heavy or weakly screened a carrier.", "direct_multiphonon_cross_section_at_300_K_cm²": {"HSE06": 1.8e-21, "DD-r²SCAN": 1.7e-21, "HISS": 3.5e-22}, "its_range_among_the_hybrids_in_decades": 0.7, "in_HSE06": {"coupling_eV_per_u½Å": 0.057, "coupling_taken_at": "B_i(+2)", "Sommerfeld_factor_at_300_K": 2.2e-05, "coefficient_at_300_K_cm³_per_s": 1.6e-14, "cross_section_cm²": {"150 K": 4.5e-23, "450 K": 1.3e-20}, "its_activation_energy_near_300_K_eV": 0.13}}, "agreement_between_methods": {"the_level_lies": {"in the gap's lower half": "HSE06, DD-r²SCAN, HISS and r²SCAN"}, "the_lower_barrier_on_the_curves_is": {"the electron's": "HSE06 and HISS", "neither, within 0.05 eV or both too high": "r²SCAN"}, "the_electron's_capture_is": {"inverted": "HSE06, DD-r²SCAN, HISS and r²SCAN"}, "the_hole's_capture_is": {"inverted": "HSE06, DD-r²SCAN, HISS and r²SCAN"}, "range_of_λ_among_the_hybrids_as_percent_of_its_mean": 15}, "atoms_in_HSE06": {"orbital_that_takes_the_carrier": "By Löwdin's projections at x = 0.5 and one k-point, which can make like atoms differ, it has 37% on B1 (mostly p) and 6% on C4 (mostly s), and 6% on the half of the atoms that is furthest from the defect.", "bonds_and_near_distances_that_change_most_Å_from_+3_to_+2": ["C4–B1 1.741 → 2.612", "Si3–B1 2.309 → 2.686", "Si2–B1 2.307 → 2.683", "Si5–B1 2.312 → 2.687", "Si1–B1 2.306 → 2.045", "Si6–B1 2.312 → 2.054"], "columns": "atom | place at x = 0, in Å from the defect's middle | move to x = 1, in Å | moments at x = 0 and 1, in μB | Bader charges likewise", "nearest_atoms": ["B1 | 0.00 0.00 0.00 | 0.54 -0.32 -0.22 | 0.00 0.29 | 1.75 1.31", "C1 | 1.42 0.82 0.58 | 0.02 0.00 0.00 | 0.00 0.05 | -2.84 -2.86", "C2 | 0.00 0.00 -1.74 | 0.00 0.00 -0.01 | 0.00 0.05 | -2.84 -2.86", "C3 | 0.00 -1.64 0.58 | 0.00 -0.01 0.00 | 0.00 0.05 | -2.83 -2.86", "C4 | -1.42 0.82 0.58 | -0.17 0.10 0.07 | 0.00 0.01 | -2.83 -2.86", "Si1 | 1.63 -0.94 1.34 | 0.04 -0.02 0.03 | 0.00 0.05 | 2.87 2.85", "Si2 | 0.00 1.88 1.34 | -0.06 -0.06 -0.04 | 0.00 0.04 | 2.87 2.85", "Si3 | -1.63 -0.94 1.34 | 0.02 0.09 -0.04 | 0.00 0.04 | 2.87 2.84", "Si4 | 1.63 0.94 -1.34 | 0.03 0.02 -0.03 | 0.00 0.05 | 2.88 2.87", "Si5 | -1.63 0.94 -1.34 | 0.02 -0.01 0.11 | 0.00 0.04 | 2.88 2.86", "Si6 | 0.00 -1.88 -1.34 | -0.01 -0.04 -0.03 | 0.00 0.05 | 2.88 2.87", "Si7 | -3.10 1.79 1.26 | -0.03 0.02 0.01 | 0.00 0.01 | 2.81 2.86"]}, "curves_in_HSE06": {"columns": "x | Q in u½Å | the cell's energy in eV above its own minimum, of B_i(+3) | of B_i(+2). Brackets mark a point that the curve leaves out, as one charge's electrons are changing their state there or before it, and a dash one that wasn't obtained.", "points": ["-0.58 | -1.54 | 2.697 | (3.601)", "-0.48 | -1.27 | 1.471 | (2.388)", "-0.35 | -0.94 | 0.622 | (1.555)", "-0.29 | -0.77 | 0.372 | (1.313)", "0.00 | 0.00 | 0.000 | (0.956)", "0.17 | 0.44 | 0.053 | (0.914)", "0.33 | 0.88 | 0.162 | 0.729", "0.50 | 1.32 | 0.284 | 0.470", "0.67 | 1.76 | 0.418 | 0.228", "0.83 | 2.20 | 0.590 | 0.061", "1.00 | 2.65 | 0.835 | 0.000", "1.26 | 3.32 | 1.408 | 0.157", "1.50 | 3.97 | 2.179 | 0.604", "1.76 | 4.65 | 3.194 | 1.387", "2.05 | 5.41 | (4.473) | 2.573"]}, "host_crystal": {"primitive_cell_Å": ["3.0779 0.0000 0.0000", "-1.5390 2.6655 0.0000", "0.0000 0.0000 10.0772"], "supercell_matrix": [[0, 4, 0], [2, -1, -1], [-5, -2, 0]], "nearest_image_Å": 12.3, "means_over_directions_in_r²SCAN": {"optical_permittivity": 6.64, "static_permittivity": 10.0, "mean_longitudinal_optical_phonon_meV": 121}, "masses_of_one_band_and_valley_in_HSE06": {"electron": {"density_of_states": 0.35, "harmonic_mean": 0.34}, "hole": {"density_of_states": 1.6, "harmonic_mean": 0.68}}}, "notes_on_the_results": {"notes_with_values_in_HSE06_unless_they_name_another_method": ["This B_i(+2) lies 0.43 eV above the lowest that was found at that charge, and so is metastable. The level between the two charges' lowest states is at 1.01 eV from the valence band's edge.", "In HSE06, DD-r²SCAN, HISS and r²SCAN an atom moves by over 0.6 Å, so one straight vibration describes the change only roughly.", "In DD-r²SCAN the range of the electron's barrier includes an extension from a point at which two orbitals seem to mix, which tends to be too high.", "In DD-r²SCAN the carrier changes its orbital on the defect between the minima. The curves keep to one orbital, so barriers beyond that change are less sure."]}, "run_times": ["HSE06 relaxation and search for lower electronic states in our DFT code, 4 runs (161 atoms): 19 to 35 s each on one H100.", "HSE06 in our DFT code: both charges' relaxations, the points of both curves, and the searches for lower electronic states (161 atoms): 178 s on one H100.", "HSE06 relaxation of the perfect supercell, and band edges in the primitive cell, in our DFT code (160 atoms): 12 s on one H200.", "HSE06 electron–phonon couplings with the band edges in our DFT code (161 atoms): 112 s on one H100.", "DD-r²SCAN in our DFT code: both charges' relaxations, the points of both curves, and the searches for lower electronic states (161 atoms): 207 s on one H100.", "DD-r²SCAN relaxation of the perfect supercell, and band edges in the primitive cell, in our DFT code (160 atoms): 15 s on one H100.", "HISS in our DFT code: both charges' relaxations, the points of both curves, and the searches for lower electronic states (161 atoms): 244 s on one H100.", "HISS relaxation of the perfect supercell, and band edges in the primitive cell, in our DFT code (160 atoms): 33 s on one H200.", "r²SCAN in our DFT code: both charges' relaxations, the points of both curves, and the searches for lower electronic states (161 atoms): 1,207 s on 32 vCPUs (Intel Xeon).", "r²SCAN relaxation of the perfect supercell, and band edges in the primitive cell, in our DFT code (160 atoms): 17 s on 32 vCPUs (AMD EPYC)."]}